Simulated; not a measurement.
{"step": "SiBr3* → SiBr2* + Br*", "face": "NbSi₂(10-12)", "about": "Part of a network of reactions for the thermal atomic layer deposition of NbSi2 on itself. The slab was cut from the crystal at rev-vdW-DF2's lattice (a = 4.810, c = 6.607 Å), and is 7.6 Å thick, with its lowest 52% of atoms held and Si outermost. In rev-vdW-DF2 it had the lowest surface energy, by only 1 to 3%, of 24 endings of 6 low-index faces that aren't polar, each in its smallest cell, at chemical potentials midway between those of the film's equilibria with its two neighbouring solids. In rev-vdW-DF2's tests of this slab with Cl, CO and an adatom, a finer k-mesh than the energies' moved an energy of adsorption by up to 0.006 eV (0.5%), a wider cell (where the site was the same) by 0.01 eV (1.0%), and more held layers by 0.03 eV (2.5%), where the percentages are of those energies' mean size.", "method": "Plane-wave PAW DFT in our DFT code. rev-vdW-DF2 made the structures and vibrations, from starts that learned potentials proposed, and r²SCAN+rVV10, optB88-vdW and RPBE are single points on those structures. optB88-vdW is close kin to rev-vdW-DF2, so their agreement shows little, and RPBE has no dispersion, so it binds large fragments too weakly. A star marks what is adsorbed. Each fragment is alone in its cell on a clean face, where a film that grows is crowded and rough. Energies are electronic, with no zero-point energy unless they say so. The slab is Nb27Si60, with its lowest 45 atoms held, in a cell of 1.53 nm² by 25 Å, with a dipole correction. Its k-mesh is 2×2 shifted for structures and 3×3 shifted for energies, which are extrapolated from a Gaussian smearing of 0.2 eV. Each energy had a search for lower electronic states. rev-vdW-DF2's also tested for a magnet, and the other methods have spin only where it found one. Wavenumbers are with the slab held still, so by the reduced mass the stretch of a bond to one of its atoms is too low, by up to about half where that atom is much the lighter. Reactants and products are each at their lowest found, and apart, from runs that aren't among those timed here. Atoms count as bonded within 1.22 times the sum of their covalent radii plus 0.1 Å, and hollows of different stacking aren't told apart.", "search": "The learned potential PET-MAD began 18 scans and 40 guesses with the bonds half made, and refined the lowest, which it also tried at 24 other places. Another learned potential climbed from 32 copies of the lowest tops. DFT tried 3 of the lowest paths, and a lower one may exist. Moves between sites and conformers are taken to be faster than the step. One calculator jumped between all these structures, which is the likely cause of any warning on its trajectory's energy.", "known_errors": ["Against 15 barriers of small molecules on Ru, Rh, Ir and NiAl, derived from measurements (three are those of functionals that match molecular beams, one of them RPBE), the mean absolute error was 0.41 eV (46% of the mean size) in rev-vdW-DF2, 0.50 (55%) in r²SCAN+rVV10, 0.35 (39%) in optB88-vdW and 0.16 (18%) in RPBE. On average rev-vdW-DF2 put the 7 from the gas 0.56 eV (77%) too low, the 5 splittings on the surface 0.29 eV (31%) too low and the 3 recombinations 0.28 eV (22%) too high. In rev-vdW-DF2, 29 differences between them of over 0.2 eV (0.87 on average) were 58% off, and 86% had the right sign. So rev-vdW-DF2 missed our pass mark (0.2 eV and 25%, with differences under 50% off and 85% right in sign). RPBE met it. Trends between faces are barely tested. No measured case had a halogen, a precursor or a large ligand, or was on Mo or a silicide.", "A random 162 steps were searched again on PET-MAD alone, about three times as hard and from another seed. In rev-vdW-DF2 its top was over 0.1 eV lower (about 14% of a typical barrier) in 24, and that much higher in 11. Only 10 of the lower ones were converged saddles that lead to the products, and those were at most 0.5 eV lower.", "As a test of the program alone, VASP made r²SCAN+rVV10 single points on the same structures for 1099 steps of smaller fragments without spin. Its barriers differed from our DFT code's by a mean 0.004 eV (0.6% of their mean size), and by at most 0.03."], "outcome": "In DFT a rough band between a minimum of the reactants and one of the products showed no saddle above both, so the top is the highest minimum on it.", "top_above_the_reactants_eV": {"rev-vdW-DF2": 0.09, "r²SCAN+rVV10": 0.11, "optB88-vdW": 0.11, "RPBE": 0.14, "range": "0.05 eV, 44% of their mean size (0.02 eV without RPBE)"}, "reaction_energy_eV": {"rev-vdW-DF2": -0.42, "r²SCAN+rVV10": -0.54, "optB88-vdW": -0.35, "RPBE": -0.36, "range": "0.19 eV, 46% of their mean size (0.19 eV without RPBE)", "signs": "agree"}, "rates": {"about": "By transition-state theory, at kT/h over the highest in free energy of the top and the two sides, with no tunnelling, diffusion or count of equivalent paths. Where two fragments meet, a constant is per site, and is to be multiplied by both coverages. The adsorbate's atoms vibrate harmonically on a rigid slab, with imaginary modes and those under 50 cm⁻¹ raised to that, which understates the entropy of what is loosely bound.", "°C": [200, 300, 400], "forward": {"rev-vdW-DF2_zero_point_change_to_the_top_eV": 0.0, "rev-vdW-DF2_prefactor_over_the_top_at_300_°C_per_s": "1.3e+13", "log10_rate_constant_per_s": {"rev-vdW-DF2": [12.1, 12.4, 12.5], "r²SCAN+rVV10": [11.9, 12.2, 12.4], "optB88-vdW": [11.9, 12.2, 12.4], "RPBE": [11.6, 12.0, 12.2], "range": [0.5, 0.4, 0.3], "range_without_RPBE": [0.2, 0.2, 0.1]}}, "backward": {"rev-vdW-DF2_zero_point_change_to_the_top_eV": 0.0, "rev-vdW-DF2_prefactor_over_the_top_at_300_°C_per_s": "1.2e+13", "log10_rate_constant_per_s": {"rev-vdW-DF2": [7.6, 8.6, 9.3], "r²SCAN+rVV10": [6.1, 7.4, 8.3], "optB88-vdW": [8.0, 9.0, 9.7], "RPBE": [7.8, 8.8, 9.5], "range": [1.9, 1.6, 1.4], "range_without_RPBE": [1.9, 1.6, 1.4]}}}, "in_rev-vdW-DF2": {"apart": {"SiBr3*": "Si to 1 Nb; Br to 1 Nb", "Br*": "Br to 1 Nb and 1 Si", "SiBr2*": "Si to 1 Nb and 1 Si; Br to 1 Nb"}, "along_the_path": {"before": {"eV_against_the_top_on_the_structures_mesh": 0.0, "parting_Br1–Si2_Å": 2.44, "bonded": "Br to 1 Nb; Si to 1 Nb; Br to 1 Si"}, "top": {"eV_against_the_top_on_the_structures_mesh": 0.0, "parting_Br1–Si2_Å": 2.44, "bonded": "Br to 1 Nb; Si to 1 Nb; Br to 1 Si"}, "after": {"eV_against_the_top_on_the_structures_mesh": -0.47, "parting_Br1–Si2_Å": 4.06, "bonded": "Br to 1 Nb and 1 Si; Si to 1 Nb and 1 Si"}}, "at_the_top": {"bonds_to_the_slab_Å": {"Br1–Nb(s)": [2.88], "Si2–Nb(s)": [2.59], "Br4–Si(s)": [2.8]}, "own_bonds_Å": {"Br1–Si2": 2.44, "Si2–Br3": 2.27, "Si2–Br4": 2.4}, "bader_charge_e": -0.57, "bader_charges_e": {"Br1": -0.56, "Si2": 1.16, "Br3": -0.63, "Br4": -0.55}, "work_function_eV": {"clean": 4.98, "with_it": 5.09}, "d_band_centre_of_the_bonded_atoms_when_clean_eV": 0.62, "largest_move_of_a_slab_atom_Å": 0.14, "wavenumbers_cm-1": "1 27 34 63 71 97 105 110 142 258 287 398", "structure_Å": "Br1 0.00 0.00 2.13; Si2 -1.03 2.09 1.43; Br3 -0.25 3.47 3.05; Br4 -3.21 1.64 2.36; Nb(s) 0.51 -0.51 -0.66; Nb(s) -0.87 2.40 -1.14; Si(s) -3.27 1.29 -0.42"}}, "notes": ["Another path has a saddle in rev-vdW-DF2, at +0.10 eV from this top."], "run_times": ["a search for a fragment's poses with the learned potential PET-MAD (91 atoms): 570 s on 16 vCPUs (Intel Xeon).", "a search for a step's saddles with the learned potential PET-MAD (91 atoms): 761 s on 16 vCPUs (AMD EPYC).", "rev-vdW-DF2 search for a saddle and its ends in our DFT code, with the learned potential PET-MAD choosing the steps, 2 runs (91 atoms): 246 to 5,651 s each on 16 vCPUs (AMD EPYC, Intel Xeon).", "rev-vdW-DF2 relaxation of a slab in our DFT code (87 atoms): 33 s on 16 vCPUs (AMD EPYC).", "rev-vdW-DF2 single point on a slab in our DFT code, with a search for lower electronic states, 3 runs (87 to 91 atoms): 16 to 197 s each on 16 vCPUs (AMD EPYC).", "r²SCAN+rVV10 single point on a slab in our DFT code, with a search for lower electronic states, 2 runs (87 to 91 atoms): 89 to 196 s each on 16 vCPUs (AMD EPYC, Intel Xeon).", "optB88-vdW single point on a slab in our DFT code, with a search for lower electronic states, 2 runs (87 to 91 atoms): 48 to 71 s each on 16 vCPUs (AMD EPYC, Intel Xeon).", "RPBE single point on a slab in our DFT code, with a search for lower electronic states, 2 runs (87 to 91 atoms): 24 to 37 s each on 16 vCPUs (AMD EPYC).", "searches for saddles and their ends with a learned potential, and not DFT (91 atoms): 19 s on one shared H100.", "rev-vdW-DF2 force constants of an adsorbate by finite differences in our DFT code (91 atoms): 469 s on 16 vCPUs (Intel Xeon)."]}